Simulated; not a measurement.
{"formula": "K3LiAs2O7", "space_group": "C222_1", "property": "spin–orbit splittings at the band edges", "method": {"name": "r²SCAN with spin–orbit coupling", "program": "dft", "known_error": "In our tests on 11 semiconductors with no atom heavier than tellurium, r²SCAN's split-off energies were typically 5% under the measured ones (in Carrier and Wei, arXiv:cond-mat/0403409), while its gaps are usually too narrow, and its spin splittings have had only one test against measurement (Sakano et al., arXiv:1205.3005)."}, "notes": ["The bands, and so the gap, were made self-consistent with spin–orbit coupling, with no atom moved.", "Coordinates of k are in the reciprocal axes of the conventional cell.", "The remaining notes are on the crystal's structure and ground state.", "The gap in r²SCAN is typically 20 to 30% too narrow, by our tests."], "structure": {"cell": {"a": 6.222, "b": 9.617, "c": 13.626}, "sites": [["K", "4a", 0.1428, 0, 0], ["K", "8c", 0.1247, 0.3407, 0.1246], ["Li", "4b", 0, 0.984, 0.25], ["As", "8c", 0.1401, 0.3114, 0.8479], ["O", "4b", 0, 0.6057, 0.25], ["O", "8c", 0.0276, 0.3191, 0.557], ["O", "8c", 0.1395, 0.0891, 0.3581], ["O", "8c", 0.2001, 0.1486, 0.814]], "relaxed_in": "r²SCAN", "starting_structure": "a guess, made by putting other elements into another crystal's structure, and relaxing or resizing it with learned potentials"}, "values": {"r²SCAN_gap_without_the_coupling_eV": 4.59, "r²SCAN_gap_with_the_coupling_eV": 4.58, "valence_top_at": "near k = (0.36, 0, 0)", "conduction_bottom_at": "Γ", "valence_spin_splitting_meV": 4, "conduction_spin_splitting_meV": 0, "conduction_spin_splitting_coefficient_α_eV_Å": "under 0.05"}, "ground_state": {"method": "r²SCAN", "program": "dft", "energy_above_hull_meV_per_atom": 0, "magnetic_order": "none"}, "notes_on_the_results": {"notes": ["Without the coupling, neither edge is a threefold level that lies clear of the other bands, so no split-off energy is given.", "Spins at the valence edge: the band's two branches lie 4.4 meV apart. The edge is a valley away from the k-points at which time reversal makes them meet, so it has no linear coefficient.", "Spins at the conduction edge: the band's two branches lie within 1 meV of each other. Near Γ they have no splitting that is linear in k, or one with a coefficient under 0.05 eV Å."]}, "run_times": {"this_property": ["r²SCAN+SOC single point with band energies (26 atoms, 24 k-points, with a search for the band edges over many further k-points): 1.9 min on 16 vCPUs (AMD EPYC)."]}}